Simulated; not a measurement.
{"formula": "La7Sn3", "space_group": "C2/m", "property": "plasma frequency and Fermi velocity", "method": {"name": "r²SCAN", "program": "The DFT code and BoltzTraP2 26.3.1", "known_error": "In our tests on 28 metals, its plasma frequencies missed the measured ones by 13% in the median and were mostly too high, most of all in the magnets Fe and FeSn, at 1.7 and 2.6 times the measured."}, "notes": ["BoltzTraP2 interpolated the bands from 1403 irreducible k-points. The sums over the Fermi surface are at 300 K, without spin–orbit coupling. The plasma frequency is Drude's, unscreened. All electrons are taken to have one mean free path λ, which isn't calculated. Correlations that make electrons heavier are left out."], "values": {"plasma_frequency_eV": 2.33, "rms_fermi_velocity_1e5_m_per_s": 2.52, "resistivity_times_mean_free_path_1e-16_ohm_m2": 24.3, "lowest_plasma_frequency_eV": 1.84, "highest_plasma_frequency_eV": 2.72, "resistivity_times_mean_free_path_along_best_axis_1e-16_ohm_m2": 17.7, "resistivity_times_mean_free_path_along_worst_axis_1e-16_ohm_m2": 37.5}, "structure": {"cell": {"a": 18.793, "b": 5.035, "c": 7.132, "beta": 106.22}, "sites": [["La", "2a", 0, 0, 0], ["La", "4i", 0.201, 0, 0.6363], ["La", "4i", 0.3702, 0, 0.1616], ["La", "4i", 0.4161, 0, 0.7032], ["Sn", "2c", 0, 0, 0.5], ["Sn", "4i", 0.1855, 0, 0.1517]], "relaxed_in": "r²SCAN", "starting_structure": "a calculated one from the Alexandria database"}, "ground_state": {"method": "r²SCAN", "program": "dft", "energy_above_hull_meV_per_atom": 35, "magnetic_order": "none"}, "notes_on_the_results": {"notes": ["The plasma frequency is 2.72 eV along b, 2.36 at 5° from the normal to the ab plane and 1.84 at 5° from a, with a root mean square of 2.33. On their own k-mesh, these sums have 1.06 states per eV and atom at the Fermi level.", "The resistivity times λ is 17.7 × 10⁻¹⁶ Ω m² along b, 24.6 at 10° from the normal to the ab plane and 37.5 at 10° from a, with a harmonic mean of 24.3."]}, "run_times": {"this_property": ["r²SCAN single point with band energies, 7 runs (10 atoms, 160 k-points): from 15 s (bands at 70 k-points) to 69 s (bands at 1,403 k-points) on 16 vCPUs (AMD EPYC), summing to 4.0 min.", "BoltzTraP2, band interpolation and Boltzmann transport, 4 runs (10 atoms, 9 bands): from 3 s (70 irreducible k-points) to 9 s (1,403 irreducible k-points) on 4 vCPUs (AMD EPYC), summing to 18 s.", "Together these used 66 vCPU-minutes."]}}